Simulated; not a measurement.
{"formula": "Sc3Mg2Ru", "space_group": "P4/mmm", "property": "Bader charges", "method": {"name": "r²SCAN, with Bader's analysis of the density", "program": "our DFT code", "known_error": "In our tests on over 100 crystals, our DFT code's and VASP's mean charges of an element differed by 0.01 e in the median, and by about 0.3 e at most, in perchlorates, where our DFT code's match a calculation with all the electrons."}, "notes": ["Sites are numbered by element in the order of the structure's list, and are given only where an element's atoms differ by 0.05 e or more.", "A Bader charge is not an oxidation state: in a salt it's usually smaller, and in an alloy it also counts how the atoms share the space.", "Our own script averages the atoms' charges, and gives any maximum of the density on a bond between two like atoms of a non-metal or metalloid to those atoms.", "Electrons between the atoms, as in an electride, count as an atom's unless the density has a maximum there."], "structure": {"cell": {"a": 3.253, "c": 12.044}, "sites": [["Sc", "1a", 0, 0, 0], ["Sc", "2g", 0, 0, 0.3745], ["Mg", "2h", 0.5, 0.5, 0.1821], ["Ru", "1d", 0.5, 0.5, 0.5]], "relaxed_in": "r²SCAN", "starting_structure": "a calculated one from the Alexandria database"}, "values": {"mean_charges_e": {"Sc": 1.16, "Mg": -0.4, "Ru": -2.68}, "charges_of_unlike_sites_e": {"Sc1": 0.77, "Sc2": 1.35}, "mean_basin_volumes_Å3": {"Sc": 15.0, "Mg": 24.9, "Ru": 32.6}}, "ground_state": {"method": "r²SCAN", "program": "our DFT code", "energy_above_hull_meV_per_atom": 0, "magnetic_order": "none"}, "run_times": {"this_property": ["Our DFT code, r²SCAN single point with Bader charges (6 atoms, 676 k-points): 15 s on 4 vCPUs (AMD EPYC)."]}}